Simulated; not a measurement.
{"formula": "FeB", "space_group": "Pnma", "property": "relaxed structure and ground state", "method": {"name": "r²SCAN", "program": "VASP 6.6.1", "in_general": "The crystal is relaxed with density functional theory in VASP, a plane-wave PAW code, using r²SCAN, a meta-GGA functional, with spin. DFT starts from a learned potential's guess (PET-MAD or PET-OMat) where that lies near the starting structure, and from the starting structure too where the guess goes far. A few collinear magnetic orders are tried wherever a moment survives, and the relaxation keeps the starting symmetry unless such an order lowers it. All this is at 0 K, for perfectly ordered crystals, without zero-point energy, spin–orbit coupling, a Hubbard U or long-range dispersion forces. VASP gives the energies, forces and stresses, and our own optimiser moves the atoms and the cell, with the stress corrected for the finite cutoff.", "caveats": ["In our tests r²SCAN made most magnetic metals' net moments too large, a few by over half. A weak moment can be several times too large, and even a large one may not be real.", "r²SCAN puts the magnetic metals Cr, Fe and Co too low in energy beside many of their compounds, so one that has been made can seem unstable, most of all where that element is among its competing phases. In our tests, the formation energies of CoSb, Co₂P, Zr₂Co, HfCo₂, FeGe, FeSi and Cr₃Si lay about 0.1 to 0.2 eV per atom above measured ones, but those of Pt's alloys with Cr or Fe (CrPt₃, FePt, FePt₃ and Fe₃Pt) lay about as far below."]}, "notes": ["r²SCAN puts the magnetic metals Cr, Fe and Co too low in energy beside many of their compounds, so one that has been made can seem unstable, most of all where that element is among its competing phases. In our tests, the formation energies of CoSb, Co₂P, Zr₂Co, HfCo₂, FeGe, FeSi and Cr₃Si lay about 0.1 to 0.2 eV per atom above measured ones, but those of Pt's alloys with Cr or Fe (CrPt₃, FePt, FePt₃ and Fe₃Pt) lay about as far below.", "In our tests r²SCAN made most magnetic metals' net moments too large, a few by over half. A weak moment can be several times too large, and even a large one may not be real."], "structure": {"cell": {"a": 5.492, "b": 2.924, "c": 4.047}, "sites": [["Fe", "4c", 0.1805, 0.25, 0.1203], ["B", "4c", 0.0358, 0.25, 0.6157]], "relaxed_in": "r²SCAN", "starting_structure": "a measured one from the Crystallography Open Database", "before_relaxation": {"space_group": "Pnma", "cell": {"a": 5.502, "b": 2.948, "c": 4.06}, "sites": [["Fe", "4c", 0.1771, 0.25, 0.1199], ["B", "4c", 0.0363, 0.25, 0.6141]]}}, "values": {"volume_Å3_per_atom": 8.12, "density_g_per_cm3": 6.81, "formation_energy_eV_per_atom": -0.25, "cohesive_energy_eV_per_atom": 5.66, "band_gap_eV": 0.0, "magnetic_order": "antiferromagnetic", "net_spin_moment_μB_per_formula_unit": 0.0, "largest_atomic_spin_moment_μB": 2.2}, "measured": ["Measured at 300 K: a = 5.502 Å, b = 2.948 Å and c = 4.060 Å (Bocarsly et al., Chemistry of Materials, 2019; COD 4003012). The relaxed volume is 1.3% smaller. In the measured cell, the relaxed fractional coordinates put every atom within 0.02 Å of its measured place."], "notes_on_the_results": {"notes": ["Relaxed FeB: space group Pnma, 8 atoms in the primitive cell, 8.12 Å³ per atom, 6.81 g/cm³", "Neighbours: Fe has 7 B at 2.14 to 2.19 Å and 10 Fe at 2.61 to 2.94 Å. B has 2 B at 1.78 Å (110° apart) and 7 Fe at 2.14 to 2.19 Å.", "Formation energy: −0.250 eV per atom, from ferromagnetic bcc Fe (space group Im-3m) and α-rhombohedral B (space group R-3m).", "Cohesive energy: 5.66 eV per atom, from free atoms. The elements' own are Fe 4.66, B 6.16. These all leave out spin–orbit coupling, which usually lowers a free atom's energy more than a bound one's, and so would probably lower the crystal's cohesive energy by up to about 0.03 eV per atom.", "Magnetism: antiferromagnetic, with no net moment. Spins are parallel out to 2.61 Å, and opposed in half of the Fe–Fe pairs at 2.65 Å and in none at 2.92 Å. The moments within atomic spheres, whose radii are about 0.4 of each atom's shortest bond and so grow with it, are Fe ±2.20 and ±1.91; B ±0.06 and ±0.03 μB.", "This is the lowest state found from 21 collinear starts. On the structure relaxed from parallel spins, rougher runs with fewer k-points give the states these energies in meV per Fe, by the share of Fe–Fe pairs that are opposed: parallel, 0; this order (1/6 at 2.62 Å, none at 2.92 Å, half at 2.94 Å and half at 3.93 Å), +5.4; 1/3 at 2.62 Å, none at 2.92 Å, half at 2.94 Å and all at 3.93 Å, +32; 1/3 at 2.62 Å, none at 2.92 Å, all at 2.94 Å and all at 3.93 Å, +41; all at 2.62 Å, none at 2.92 Å, none at 2.94 Å and all at 3.93 Å, +110. With each relaxed and with the full k-points, this state lies 10.9 meV per Fe below parallel spins. The list leaves out further states, from +49 up.", "This order strains the crystal by up to 0.4% and shifts atoms by up to 0.04 Å, which is averaged out in the structure above.", "Band gap (r²SCAN): none, so it is a metal. The density of states at the Fermi level, averaged over about 0.1 eV, is 0.41 per eV per atom."]}, "run_times": {"this_calculation": ["VASP, r²SCAN single point, 16 runs (light settings): from 52 s (8 atoms, 72 k-points, spin-polarised) to 9.4 min (16 atoms, 180 k-points, spin-polarised) on 4 vCPUs (AMD EPYC), summing to 49 min.", "VASP, r²SCAN single point, 14 runs (spin-polarised): from 4.6 min (16 atoms, 180 k-points, light settings) to 16 min (32 atoms, 96 k-points, light settings) on 16 vCPUs, summing to 1.9 h.", "The learned potential PET-OMat, finite-difference Hessian to precondition DFT's relaxation, 5 runs: from 9 s (8 atoms) to 13 s (16 atoms) on 4 vCPUs (AMD EPYC), summing to 54 s.", "VASP, r²SCAN relaxation, 4 runs (spin-polarised): from 5.5 min (8 atoms, 320 k-points, 4 steps) to 27 min (16 atoms, 140 k-points, 5 steps) on 16 vCPUs, summing to 60 min.", "VASP, r²SCAN relaxation (16 atoms, 336 k-points, spin-polarised, 2 steps): 14 min on 32 vCPUs (Intel Xeon).", "VASP, r²SCAN single point with band energies (16 atoms, 336 k-points, bands at 258 k-points, spin-polarised): 18 min on 32 vCPUs (Intel Xeon).", "Together these used 67 vCPU-hours."]}}